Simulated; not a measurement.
{"formula": "Cr2RhC", "space_group": "R3m", "property": "Bader charges", "method": {"name": "r²SCAN, with Bader's analysis of the density", "program": "our DFT code", "known_error": "In our tests on over 100 crystals, our DFT code's and VASP's mean charges of an element differed by 0.01 e in the median, and by about 0.3 e at most, in perchlorates, where our DFT code's match a calculation with all the electrons."}, "notes": ["A Bader charge is not an oxidation state: in a salt it's usually smaller, and in an alloy it also counts how the atoms share the space.", "Our own script averages the atoms' charges, and gives any maximum of the density on a bond between two like atoms of a non-metal or metalloid to those atoms.", "Electrons between the atoms, as in an electride, count as an atom's unless the density has a maximum there.", "The remaining notes are on the crystal's structure and ground state.", "r²SCAN puts the magnetic metals Cr, Fe and Co too low in energy beside many of their compounds, so one that has been made can seem unstable, most of all where that element is among its competing phases.", "r²SCAN can give a metal moments that are too large, or that the real one lacks, and can choose the wrong order."], "caution": "The crystal's structure or ground state is in some doubt; see the notes after the results.", "structure": {"cell": {"a": 2.795, "c": 19.411}, "sites": [["Cr", "3a", 0, 0, 0], ["Cr", "3a", 0, 0, 0.2155], ["Rh", "3a", 0, 0, 0.442], ["C", "3a", 0, 0, 0.6059]], "relaxed_in": "r²SCAN", "starting_structure": "a calculated one from the Alexandria database"}, "values": {"mean_charges_e": {"Cr": 1.07, "Rh": -0.64, "C": -1.5}, "mean_basin_volumes_Å3": {"Cr": 9.0, "Rh": 16.7, "C": 9.2}}, "ground_state": {"method": "r²SCAN", "program": "our DFT code", "energy_above_hull_meV_per_atom": 71, "magnetic_order": "antiferromagnetic"}, "notes_on_the_results": {"notes": ["The remaining notes are on the crystal's structure and ground state.", "In its magnetic order, a distortion shifts atoms by up to 0.04 Å, which is averaged out in the structure that is given."]}, "run_times": {"this_property": ["Our DFT code, r²SCAN single point with Bader charges (8 atoms, 3,136 k-points, spin-polarised): 2.4 min on 16 vCPUs (AMD EPYC)."]}}